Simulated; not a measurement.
{"formula": "KBi(C2O4)2·5H2O", "space_group": "Fdd2", "property": "band gap", "method": {"name": "HSE06, without phonons or spin–orbit coupling, but for the values that name the coupling", "program": "dft", "known_error": "In our tests on crystals other than halides to which it gave 4 to 6 eV, HSE06 missed 14 measured band gaps by 0.4 eV on average, nearly always too narrow, and 28 edges of absorption by as much, either way."}, "notes": ["The change that spin–orbit coupling makes to the gap is from HSE06 made self-consistent with it."], "structure": {"cell": {"a": 8.681, "b": 16.97, "c": 16.152}, "sites": [["K", "8a", 0, 0, 0.0026], ["Bi", "8a", 0, 0, 0.4935], ["H", "16b", 0.0686, 0.1156, 0.1438], ["H", "16b", 0.0129, 0.3773, 0.3631], ["H", "16b", 0.0648, 0.2208, 0.0457], ["H", "16b", 0.0888, 0.2264, 0.9523], ["H", "16b", 0.091, 0.4964, 0.711], ["C", "16b", 0.0399, 0.1294, 0.641], ["C", "16b", 0.0454, 0.3688, 0.8547], ["O", "8a", 0, 0, 0.1753], ["O", "16b", 0.0203, 0.1807, 0.6954], ["O", "16b", 0.0266, 0.3169, 0.8004], ["O", "16b", 0.0385, 0.2538, 0.9976], ["O", "16b", 0.0593, 0.0877, 0.3822], ["O", "16b", 0.0646, 0.4153, 0.1136], ["O", "16b", 0.1097, 0.4047, 0.3727]], "relaxed_in": "r²SCAN+rVV10", "starting_structure": "a calculated one from the Materials Project"}, "values": {"band_gap_eV": 4.24, "gap_type": "direct", "valence_top_at": "Γ", "conduction_bottom_at": "Γ", "least_direct_gap_eV": 4.24, "band_gap_with_spin_orbit_eV": 4.11, "least_direct_gap_with_spin_orbit_eV": 4.11}, "ground_state": {"method": "r²SCAN+rVV10", "program": "dft", "energy_above_hull_meV_per_atom": 33, "band_gap_eV": 3.17, "band_gap_with_spin_orbit_eV": 3.08, "magnetic_order": "none"}, "run_times": {"this_property": ["HSE06 single point with band energies (58 atoms, 3×3×3 k-mesh, bands at 4 k-points): 54 s on 32 vCPUs (AMD EPYC).", "HSE06 single point with band energies (58 atoms, 2×2×2 k-mesh, bands at 1 k-point): 28 s on 16 vCPUs (AMD EPYC).", "HSE06+SOC single point with band energies (58 atoms, 2×2×2 k-mesh, bands at 1 k-point): 1.7 min on 32 vCPUs (AMD EPYC).", "Together these used 90 vCPU-minutes."]}}